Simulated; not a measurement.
{"material": "amorphous SiO₂/largely crystalline HfO₂ with an oxide layer of 50% Ac and 50% Ce, at 3.6×10¹⁴ cations/cm²", "family": "thinner and thicker dipole layers between amorphous silica and largely crystalline hafnia", "design": {"dopant": "Ce", "codopant": "Ac", "share": 50, "cations": 4}, "added_cations_1e14_per_cm2": {"Ac": 1.81, "Ce": 1.81}, "method": "Learned potentials made this structure. NEP89 quenched the two films, and PET-MAD relaxed them, and then, with every mass set to 25 u, melted the middle of the stack at 5000 K, held it at 3200 K for 4.5 ps, cooled it to 1400 K in 9 ps and then to 100 K, and relaxed it. r²SCAN at 500 eV (PAW, Γ point, dipole correction) then relaxed it for up to 12 steps, towards 0.12 eV/Å. Atoms tagged 0 stayed where the potentials put them, and those tagged 2 moved as one body. The undoped stacks' and crystalline oxides' values were calculated beforehand in the DFT code, with the same PAW files. A threshold shift is the vacuum step of a blank, which is the same stack with a layer of HfO₂, less this stack's. The blank's layer has as many cations as this one. What HSE06 adds to the blank is taken from a blank with eight. No cell was tested for whether bonds still join the silica to the hafnia.", "check_against_measurements": "At this dose the method failed its check. With La, Al and Y, mean shifts from the blank were 0.165 V off, where predicting no shift gives 0.166, though the three came out in the measured order. From the stack with no layer, which wasn't the check's zero, they were 0.05 V off. The measured values were interpolated or scaled from other doses, and the other elements and quantities are unchecked at this one. No measured shift was compared for Ac. No measured shift was compared for Ce.", "limits": "There is no silicon channel, gate metal or fixed charge, and the layer was put at the interface by hand. The potentials have no explicit long-range electrostatics. PET-MAD's energies favour large dipoles more than r²SCAN's do, so it probably exaggerates differences between layers. The slab's free faces can set its gap. The melt's height is fixed by an assumed volume for each oxide, which the added thickness mostly repeats.", "note": "This is one small glass. Its step scatters from glass to glass by 0.6 to 1.2 V, depending on the layer, so only the mean of many is a prediction. A state's shares are as the DFT code divides it among the atoms, and another division would give other shares.", "zero_of_the_shifts": "The blank only adds HfO₂ to HfO₂, which should shift nothing, yet its vacuum step lies 0.21 ± 0.05 V from that of the stack with no layer, for an unknown cause. So the zero of these shifts is unsure by about that much, and those from the blank were mostly more negative than the measured ones.", "threshold_shift_of_all_cells_V": {"mean": -0.385, "standard_error": 0.079, "cells": 124, "mean_from_the_stack_with_no_layer": -0.179}, "r2SCAN": {"vacuum_step_hafnia_less_silica_eV": -1.429, "slab_gap_eV": 1.475, "highest_filled_state_shares": {"O": 0.95, "Si": 0.0, "Hf": 0.04, "Ac": 0.01, "Ce": 0.0}, "lowest_empty_state_shares": {"O": 0.03, "Si": 0.0, "Hf": 0.0, "Ac": 0.0, "Ce": 0.96}, "threshold_shift_V": -0.423, "largest_force_left_eV_per_angstrom": 0.109, "dopants": {"Ac": {"effective_coordination_number": 5.72, "oxygen_bond_angstrom": 2.546, "share_of_its_oxygens_on_Si": 0.62, "share_of_its_oxygens_on_Hf": 0.54}, "Ce": {"effective_coordination_number": 4.94, "oxygen_bond_angstrom": 2.232, "share_of_its_oxygens_on_Si": 0.8, "share_of_its_oxygens_on_Hf": 0.2}}, "Si_O_Si_bridges": 39, "oxygens_on_one_Si": 18, "O_O_bonds": 0}, "structure_from_the_learned_potentials": {"cell_angstrom": [10.5, 10.5, 28.0], "elements": "O O O O Si O Si O O O O O Si O O Si Si Si O Si Si O O O Si O Si O O Si O O O Si O O O O O Si Si O O Si O O O O O Si Si O O O O O O Si Si O Si O O O Si Si O O Si O O Si O O Hf Hf O O O O O O O O O Hf Hf O Hf O Hf Hf Hf Hf O O Hf O Hf O O O O O O O O Hf Hf O Hf Hf Hf O O O Hf O O O O O O Hf O Hf O O O O O O Hf Hf O O O Hf O O O O Hf Hf Ac O O O O O Ce O Ac O Ce", "tags": "10110000110111101011100100001110110111110001000101110100000011100101001011211212112221121211122221221211121222221122222121121111121221211112221211111111111", "positions_angstrom": [[5.27, 7.012, 10.451], [8.443, 6.073, 7.794], [6.055, 2.738, 14.196], [4.887, 9.765, 11.383], [9.724, 2.888, 8.275], [2.887, 0.908, 7.98], [4.263, 3.494, 6.947], [10.034, 6.24, 5.784], [0.495, 9.09, 10.248], [0.748, 9.435, 12.792], [4.219, 4.968, 6.281], [9.256, 6.37, 10.287], [3.736, 1.722, 9.098], [3.102, 5.284, 10.304], [3.161, 5.912, 12.849], [7.697, 0.242, 5.805], [2.141, 1.979, 11.816], [8.454, 5.959, 6.161], [9.182, 0.122, 11.503], [3.273, 4.718, 11.829], [6.681, 3.804, 15.243], [3.634, 6.554, 8.142], [2.22, 6.694, 5.978], [0.657, 1.668, 11.315], [1.938, 1.7, 6.893], [7.77, 4.581, 5.57], [6.352, 8.117, 6.064], [4.83, 7.526, 5.92], [7.479, 4.456, 9.792], [5.842, 0.306, 10.549], [8.894, 2.749, 12.021], [3.028, 2.708, 6.191], [8.909, 8.756, 8.827], [8.724, 5.321, 9.196], [8.655, 2.882, 7.088], [9.246, 1.891, 9.49], [8.295, 3.819, 15.12], [6.164, 5.25, 14.693], [2.579, 1.039, 13.046], [9.574, 1.632, 11.055], [7.491, 9.409, 8.448], [9.236, 10.458, 5.361], [0.541, 7.594, 7.879], [10.12, 9.299, 11.634], [6.641, 9.567, 5.332], [3.904, 3.24, 8.54], [10.012, 4.357, 8.91], [6.932, 9.844, 9.882], [6.643, 8.289, 7.647], [3.752, 6.659, 9.771], [9.174, 6.489, 11.891], [5.01, 7.971, 13.086], [7.672, 0.173, 7.439], [9.116, 8.105, 12.094], [0.144, 10.117, 7.646], [0.609, 8.67, 5.477], [5.844, 3.1, 6.776], [0.024, 8.908, 8.727], [0.727, 7.261, 6.278], [7.322, 1.73, 5.253], [8.771, 8.748, 16.041], [3.112, 1.733, 10.566], [3.146, 7.903, 10.736], [1.306, 0.767, 5.721], [0.179, 10.134, 6.016], [4.623, 8.145, 11.507], [0.671, 2.4, 7.694], [0.0, 5.969, 12.677], [3.73, 6.478, 6.545], [7.495, 7.1, 5.518], [5.156, 0.994, 9.255], [7.357, 3.101, 6.159], [7.626, 5.248, 18.649], [9.749, 9.606, 15.046], [7.536, 7.207, 22.319], [5.73, 7.105, 14.857], [2.505, 2.81, 17.959], [8.684, 1.957, 22.747], [10.267, 5.479, 19.149], [9.01, 3.708, 20.934], [10.315, 2.065, 19.167], [10.174, 8.993, 19.112], [3.434, 5.453, 22.745], [1.036, 3.704, 20.741], [0.997, 8.956, 22.7], [9.691, 0.319, 18.378], [1.756, 3.182, 15.835], [8.686, 8.955, 22.747], [4.334, 2.285, 17.146], [6.285, 3.709, 20.735], [2.485, 9.964, 17.12], [0.868, 0.126, 14.411], [0.497, 7.214, 18.367], [7.537, 3.707, 22.321], [3.44, 8.96, 22.744], [6.244, 8.958, 22.688], [4.876, 8.959, 21.214], [0.125, 3.43, 16.87], [10.128, 8.958, 21.225], [3.439, 1.958, 22.743], [8.038, 5.495, 12.507], [3.756, 3.707, 20.926], [0.535, 2.119, 14.494], [3.1, 1.53, 15.688], [5.868, 8.831, 18.866], [3.76, 7.208, 20.934], [1.846, 5.604, 17.781], [4.876, 1.959, 21.214], [7.539, 0.206, 22.32], [0.995, 1.959, 22.702], [10.127, 1.958, 21.226], [2.289, 3.706, 22.324], [6.22, 0.154, 18.184], [1.17, 4.79, 14.773], [9.009, 7.21, 20.929], [6.239, 5.458, 22.691], [2.289, 7.207, 22.325], [6.286, 7.206, 20.733], [1.038, 7.21, 20.74], [5.658, 6.851, 16.885], [3.759, 0.21, 20.927], [2.152, 3.568, 12.186], [4.005, 0.282, 18.029], [2.294, 0.207, 22.326], [2.229, 8.163, 17.836], [6.438, 6.826, 18.677], [6.245, 3.481, 16.836], [7.445, 8.149, 15.276], [5.392, 2.14, 18.953], [0.992, 5.462, 22.692], [2.354, 9.507, 15.155], [8.682, 5.46, 22.744], [4.873, 5.457, 21.216], [3.721, 5.893, 17.156], [6.243, 1.96, 22.688], [4.832, 5.646, 18.991], [9.757, 7.615, 16.779], [0.872, 3.786, 18.63], [7.877, 1.488, 18.52], [9.012, 0.207, 20.935], [1.038, 0.206, 20.745], [6.287, 0.206, 20.734], [7.084, 3.356, 18.755], [10.123, 5.46, 21.22], [1.71, 7.102, 14.081], [3.714, 4.144, 16.229], [8.203, 9.781, 17.25], [0.695, 0.325, 17.055], [6.244, 1.396, 11.661], [3.716, 6.955, 15.451], [6.766, 3.727, 11.708], [5.726, 0.789, 16.335], [4.866, 0.755, 13.917], [4.725, 3.979, 11.865], [9.889, 4.018, 13.771]]}, "structure_after_r2SCAN": {"cell_angstrom": [10.5, 10.5, 28.0], "elements": "O O O O Si O Si O O O O O Si O O Si Si Si O Si Si O O O Si O Si O O Si O O O Si O O O O O Si Si O O Si O O O O O Si Si O O O O O O Si Si O Si O O O Si Si O O Si O O Si O O Hf Hf O O O O O O O O O Hf Hf O Hf O Hf Hf Hf Hf O O Hf O Hf O O O O O O O O Hf Hf O Hf Hf Hf O O O Hf O O O O O O Hf O Hf O O O O O O Hf Hf O O O Hf O O O O Hf Hf Ac O O O O O Ce O Ac O Ce", "tags": "10110000110111101011100100001110110111110001000101110100000011100101001011211212112221121211122221221211121222221122222121121111121221211112221211111111111", "positions_angstrom": [[5.266, 7.168, 10.319], [8.443, 6.073, 7.794], [6.056, 2.863, 14.017], [4.789, 9.881, 11.178], [9.724, 2.888, 8.275], [2.887, 0.908, 7.98], [4.263, 3.494, 6.947], [10.034, 6.24, 5.784], [0.498, 9.121, 10.245], [0.754, 9.485, 12.779], [4.219, 4.968, 6.281], [9.31, 6.434, 10.228], [3.785, 1.716, 9.058], [3.119, 5.307, 10.287], [3.695, 5.746, 12.806], [7.697, 0.242, 5.805], [2.208, 1.966, 11.744], [8.454, 5.959, 6.161], [9.239, 0.222, 11.531], [3.51, 4.621, 11.72], [6.736, 3.897, 15.064], [3.634, 6.554, 8.142], [2.22, 6.694, 5.978], [0.732, 1.78, 11.168], [1.938, 1.7, 6.893], [7.77, 4.581, 5.57], [6.352, 8.117, 6.064], [4.83, 7.526, 5.92], [7.518, 4.506, 9.83], [5.885, 0.373, 10.462], [9.02, 2.844, 12.015], [3.028, 2.708, 6.191], [8.91, 8.756, 8.818], [8.75, 5.347, 9.193], [8.655, 2.882, 7.088], [9.214, 1.913, 9.488], [8.34, 3.838, 14.902], [6.272, 5.357, 14.531], [2.58, 0.978, 12.951], [9.64, 1.709, 11.035], [7.491, 9.409, 8.448], [9.236, 10.458, 5.361], [0.541, 7.594, 7.879], [10.125, 9.369, 11.629], [6.641, 9.567, 5.332], [3.904, 3.24, 8.54], [10.012, 4.357, 8.91], [6.951, 9.831, 9.889], [6.643, 8.289, 7.647], [3.75, 6.683, 9.758], [9.235, 6.587, 11.823], [4.985, 8.184, 12.972], [7.672, 0.173, 7.439], [9.08, 8.194, 12.03], [0.144, 10.117, 7.646], [0.609, 8.67, 5.477], [5.844, 3.1, 6.776], [0.024, 8.908, 8.727], [0.727, 7.261, 6.278], [7.322, 1.73, 5.253], [8.8, 8.901, 15.863], [3.202, 1.649, 10.532], [3.103, 7.869, 10.812], [1.306, 0.767, 5.721], [0.179, 10.134, 6.016], [4.631, 8.278, 11.383], [0.671, 2.4, 7.694], [0.111, 6.117, 12.548], [3.73, 6.478, 6.545], [7.495, 7.1, 5.518], [5.252, 1.063, 9.146], [7.357, 3.101, 6.159], [7.72, 5.403, 18.399], [9.704, 9.869, 14.922], [7.676, 7.377, 22.074], [5.812, 7.204, 14.668], [2.573, 2.964, 17.718], [8.824, 2.127, 22.502], [10.353, 5.646, 18.91], [9.15, 3.878, 20.689], [10.409, 2.224, 18.904], [10.308, 9.172, 18.872], [3.573, 5.623, 22.5], [1.176, 3.874, 20.496], [1.137, 9.126, 22.455], [9.761, 0.48, 18.135], [1.951, 3.376, 15.615], [8.825, 9.125, 22.502], [4.446, 2.432, 16.961], [6.424, 3.879, 20.49], [2.567, 10.09, 16.979], [0.933, 0.27, 14.363], [0.595, 7.365, 18.14], [7.676, 3.877, 22.076], [3.579, 9.13, 22.498], [6.383, 9.128, 22.443], [5.015, 9.129, 20.969], [0.252, 3.682, 16.56], [10.267, 9.127, 20.98], [3.578, 2.127, 22.498], [8.143, 5.58, 12.47], [3.895, 3.877, 20.681], [0.676, 2.291, 14.308], [3.239, 1.712, 15.476], [5.852, 8.984, 18.705], [3.9, 7.378, 20.689], [1.945, 5.749, 17.606], [5.015, 2.129, 20.969], [7.679, 0.376, 22.075], [1.134, 2.128, 22.457], [10.267, 2.128, 20.981], [2.429, 3.876, 22.079], [6.303, 0.29, 18.018], [1.393, 4.976, 14.525], [9.148, 7.38, 20.684], [6.379, 5.628, 22.446], [2.429, 7.377, 22.08], [6.426, 7.376, 20.488], [1.178, 7.38, 20.495], [5.771, 7.047, 16.675], [3.899, 0.38, 20.682], [2.356, 3.54, 12.154], [4.094, 0.448, 17.835], [2.433, 0.376, 22.081], [2.364, 8.283, 17.669], [6.565, 7.006, 18.448], [6.333, 3.597, 16.645], [7.51, 8.289, 15.056], [5.5, 2.3, 18.761], [1.131, 5.631, 22.447], [2.455, 9.635, 15.038], [8.821, 5.63, 22.499], [5.012, 5.626, 20.971], [3.807, 6.101, 16.991], [6.383, 2.13, 22.442], [4.97, 5.822, 18.773], [9.807, 7.779, 16.583], [0.947, 3.95, 18.368], [7.977, 1.65, 18.292], [9.152, 0.377, 20.69], [1.177, 0.376, 20.5], [6.426, 0.376, 20.489], [7.198, 3.514, 18.536], [10.263, 5.63, 20.975], [2.095, 7.255, 13.574], [3.859, 4.334, 16.097], [8.214, 9.862, 17.13], [0.782, 0.483, 16.796], [6.359, 1.39, 11.6], [3.822, 7.12, 15.275], [6.897, 3.726, 11.75], [5.834, 0.939, 16.17], [4.94, 0.729, 13.796], [4.87, 3.796, 11.448], [10.052, 4.203, 13.734]]}, "run_times": ["melt and quench of 2 cells with the learned potential PET-MAD, 64 runs (155 atoms): 1,849 to 4,348 s each on 4 vCPUs (AMD EPYC, Intel Xeon).", "r²SCAN relaxation, 128 runs (155 atoms): 403 to 8,822 s each on 16 vCPUs (AMD EPYC, Intel Xeon).", "HSE06 single point, 4 runs (155 atoms): 722 to 1,228 s each on 16 vCPUs (AMD EPYC, Intel Xeon)."]}